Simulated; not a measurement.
{"formula": "KScO2", "space_group": "R-3m", "property": "Seebeck coefficient against doping and temperature", "of": {"carriers": "electrons"}, "method": {"name": "Boltzmann equation at a constant relaxation time, on HSE06's bands with spin–orbit coupling, as our own script fitted them to its levels and r²SCAN's", "program": "The DFT code and BoltzTraP2 26.3.1", "known_error": "In our only tests with gaps over 1 eV in r²SCAN, on three oxides and TiCoSb, whose gaps reach 2.2 eV, it fell short of all 14 measured coefficients, typically by a third."}, "notes": ["BoltzTraP2 interpolated the bands from 322 k-points that symmetry leaves distinct, and misses further points near the edges by about 1 meV.", "Each mass is that of one parabolic band with as many electrons and the same conductivity or Seebeck coefficient.", "The values without an axis are for grains of all orientations side by side.", "While one sign of carrier conducts, the coefficient depends on how the relaxation time changes with energy, and not on its length. The second set of values has scattering in proportion to the density of states, which in doped crystals missed measurements by more, nearly always falling short, and sometimes had the wrong sign.", "The highest power factor is sought among the dopings of 10¹⁷ to 10²¹ per cm³ that give the coefficient the carriers' own sign, and leave the Fermi level within 0.5 eV of the gap.", "Doping only moves the Fermi level in the static crystal's bands, which is crude at 10²¹ per cm³. Phonon drag and polarons are left out, and whether the crystal can be so doped or so heated isn't calculated.", "The remaining notes are on the crystal's structure and ground state.", "The gap in r²SCAN is typically 20 to 30% too narrow, by our tests."], "structure": {"cell": {"a": 3.213, "c": 18.314}, "sites": [["K", "3a", 0, 0, 0], ["Sc", "3b", 0, 0, 0.5], ["O", "6c", 0, 0, 0.226]], "relaxed_in": "r²SCAN", "starting_structure": "a calculated one from the Materials Project"}, "values": {"net_doping_per_cm3": [1e+18, 1e+19, 1e+20, 1e+21], "seebeck_coefficient_microvolt_per_K": {"300 K": [-563, -366, -179, -52], "600 K": [-654, -456, -262, -98], "900 K": [-707, -509, -313, -136]}, "seebeck_coefficient_with_scattering_by_density_of_states_microvolt_per_K": {"300 K": [-514, -318, -139, -32], "600 K": [-605, -407, -216, -65], "900 K": [-657, -459, -264, -94]}, "seebeck_coefficient_by_axis_microvolt_per_K": {"a": {"300 K": [-564, -366, -179, -52], "600 K": [-654, -456, -262, -99], "900 K": [-708, -510, -314, -136]}, "c": {"300 K": [-563, -366, -179, -52], "600 K": [-654, -456, -262, -98], "900 K": [-706, -508, -312, -134]}}, "conductivity_over_relaxation_time_1e18_per_ohm_m_s": {"300 K": [0.037, 0.37, 3.6, 34], "600 K": [0.036, 0.36, 3.5, 34], "900 K": [0.035, 0.35, 3.4, 33]}, "conductivity_over_relaxation_time_by_axis_1e18_per_ohm_m_s": {"a": {"300 K": [0.038, 0.38, 3.8, 35], "600 K": [0.037, 0.37, 3.7, 35], "900 K": [0.036, 0.36, 3.6, 34]}, "c": {"300 K": [0.035, 0.35, 3.4, 32], "600 K": [0.034, 0.34, 3.3, 32], "900 K": [0.033, 0.33, 3.2, 31]}}, "fermi_level_above_the_conduction_band_bottom_eV": {"300 K": [-0.1, -0.04, 0.03, 0.2], "600 K": [-0.26, -0.14, -0.02, 0.19], "900 K": [-0.44, -0.27, -0.08, 0.17]}, "conductivity_mass_in_electron_masses": {"300 K": [0.77, 0.77, 0.77, 0.82], "600 K": [0.79, 0.79, 0.79, 0.83], "900 K": [0.81, 0.81, 0.82, 0.85]}, "seebeck_mass_in_electron_masses": {"300 K": [1.7, 1.7, 1.7, 1.8], "600 K": [1.7, 1.7, 1.7, 1.8], "900 K": [1.7, 1.7, 1.8, 1.8]}, "highest_power_factor_over_relaxation_time_1e10_W_per_m_K2_s": {"300 K": 12, "600 K": 34, "900 K": 61}, "doping_at_that_power_factor_per_cm3": {"300 K": 2e+20, "600 K": 5e+20, "900 K": 1e+21}, "seebeck_coefficient_at_that_power_factor_microvolt_per_K": {"300 K": -129, "600 K": -135, "900 K": -138}, "gap_of_these_bands_eV": 5.35}, "ground_state": {"method": "r²SCAN", "program": "dft", "energy_above_hull_meV_per_atom": 0, "magnetic_order": "none"}, "notes_on_the_results": {"notes": ["The bands are r²SCAN's, corrected by a fit to HSE06's own levels at 62 k-points. Near the edges the fit misses a point that is left out of it by about 3 meV, on average.", "The bands have a gap of 5.35 eV, against a gap of 4.17 eV in r²SCAN with spin–orbit coupling.", "Within 0.3 eV of their bottom, the conduction bands have minima at the zone-boundary point k = (0, 0.5, 1) (3 valleys). Here k is in the reciprocal axes of the conventional cell. Valleys with a barrier of under 15 meV between them count as one."]}, "run_times": {"this_property": ["r²SCAN+SOC single point with band energies, 4 runs (4 atoms, 196 k-points): from 8 s (bands at 14 k-points) to 14 s (bands at 80 k-points) on 4 vCPUs (Intel Xeon), summing to 48 s.", "r²SCAN+SOC single point with band energies (4 atoms, 196 k-points, bands at 194 k-points): 9 s on 16 vCPUs (Intel Xeon).", "Gaussian-process model of a hybrid's correction to the bands, 3 runs: 1 to 2 s each on 4 vCPUs (AMD EPYC), summing to 5 s.", "HSE06+SOC single point with band energies, 2 runs (4 atoms, 100 k-points, light settings): 27 s (bands at 28 k-points) and 28 s (bands at 20 k-points) on 16 vCPUs (Intel Xeon).", "BoltzTraP2, band interpolation and Boltzmann transport (4 atoms, 5 bands, 322 irreducible k-points): 6 s on 4 vCPUs (AMD EPYC).", "BoltzTraP2, band interpolation and search for valleys (4 atoms, 5 bands, 322 irreducible k-points): 5 s on 4 vCPUs (AMD EPYC).", "Together these used 21 vCPU-minutes."]}}